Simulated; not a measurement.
{"formula": "C8H6Cd2I4N4", "space_group": "P2_1/c", "property": "relaxed structure and formation energy", "method": {"name": "r²SCAN+rVV10", "program": "dft", "known_error": "On molecular and organic crystals with hydrogen in our tests, none with a Hubbard U, it put 14 formation energies 0.1 eV per atom below their measured enthalpies, and made volumes 5% too small, on average. Its competing phases and elements may have used any of our builds. Put on one zero, their energies agreed within 0.13 meV per atom in nine of ten, but about one magnetic run in fifty ended in another state."}, "notes": ["A learned potential took the relaxation's first steps, and DFT finished it. No distortion of lower symmetry was looked for, except any that an order of spins or orbitals brings, so the crystal may be unstable against one.", "The values with spin–orbit coupling rest on a further run, with no atom moved. All the others leave it out.", "The hull is built from a list of measured and predicted phases of these elements, in the same method. Most of those were relaxed by a learned potential and then loosely by DFT, which in a few left the potential's cell as it was.", "The formation energy leaves out zero-point energy, which matters with so much hydrogen.", "An organic compound can lie far above the hull and still keep, since its bonds change only over high barriers.", "The groups are judged by their atoms' distances, and leave out bonds to metals.", "A label such as C1 counts that element's sites, in the structure's order.", "The formation energy is relative to hcp Cd, graphite, N₂ molecules, H₂ molecules and solid I₂.", "Our list of phases has no other structure of this formula, so none was compared.", "The gap in r²SCAN+rVV10 is typically 20 to 30% too narrow, by our tests.", "With spin–orbit coupling a gap in r²SCAN+rVV10 is usually too narrow, so it needn't be nearer the real one than the gap without."], "caution": "Some of these results are doubtful; see the notes after them.", "values": {"formation_energy_eV_per_atom": -0.078, "energy_above_hull_meV_per_atom": 257, "cohesive_energy_eV_per_atom": 4.38, "band_gap_eV": 1.66, "gap_is_direct": false, "least_direct_gap_eV": 1.67, "density_g_per_cm3": 3.79, "volume_Å3_per_atom": 16.24, "magnetic_order": "none", "formation_energy_with_spin_orbit_eV_per_atom": -0.074, "band_gap_with_spin_orbit_eV": 1.48, "least_direct_gap_with_spin_orbit_eV": 1.5, "covalent_groups_of_non_metals_per_formula_unit": {"C8H6N4": 1}, "dimensions_of_bonding": 2, "is_polar": false, "nearest_neighbours_Å": {"C–H": 1.08, "C–N": 1.32, "C–C": 1.38, "Cd–N": 2.47, "H–I": 2.88, "Cd–I": 2.91}, "neighbours": {"Cd": "2 N at 2.47 and 2.48 Å (85° apart) and 4 I at 2.91 to 3.01 Å [CdN₂I₄ octahedron, angles 84 to 105°]", "C1 and C2": "1 H at 1.08 Å, 1 N at 1.32 Å and 1 C at 1.39 to 1.41 Å (N–C–C 123°)", "C3": "3 C (1 at 1.38, 1 at 1.41 and 1 at 1.47 Å)", "C4": "1 H at 1.08 Å and 2 C at 1.38 and 1.39 Å (C–C–C 118°)", "N1 and N2": "1 C at 1.32 Å, 1 N at 1.33 Å (C–N–N 119 to 120°) and 1 Cd at 2.47 to 2.48 Å", "H1, H2 and H3": "1 C at 1.08 Å", "I1": "1 H at 2.88 Å (bonded to another atom) and 2 Cd at 2.91 and 2.96 Å (Cd–I–Cd 82°)", "I2": "2 Cd at 2.94 and 3.01 Å (81° apart)"}, "shortest_distances_of_other_pairs_Å": {"Cd–C": 3.29, "Cd–Cd": 3.86}, "lowest_mixture_of_other_formulas": [{"formula": "Cd(NH3)2I2", "space_group": "C2/m", "share_of_atoms": 0.458, "formation_energy_eV_per_atom": -0.53, "structure_is_by_analogy": true}, {"formula": "C", "share_of_atoms": 0.333}, {"formula": "CdI2", "space_group": "P6_3mc", "share_of_atoms": 0.125, "formation_energy_eV_per_atom": -0.71, "structure_is_from": "the Materials Project"}, {"formula": "N2", "space_group": "P4_2/mnm", "share_of_atoms": 0.083, "formation_energy_eV_per_atom": -0.047, "structure_is_from": "the Materials Project"}], "energy_above_that_mixture_meV_per_atom": 257}, "measured": ["Measured at 223 K: a = 8.011 Å, b = 14.362 Å, c = 7.685 Å and β = 115.85° (Domasevitch et al., Acta Crystallographica C, 2012; COD 2018606). The relaxed volume is 2.0% smaller. In the measured cell, the relaxed fractional coordinates put every atom but H within 0.07 Å of its measured place, and every H within 0.17 Å. A measured place of H is often rough, above all where it was found with X-rays, which hardly see H and put it too near the atom that it is bonded to.", "Measured: volume 16.58 Å³/atom (223 K, diffraction)."], "structure": {"cell": {"a": 7.889, "b": 14.292, "c": 7.687, "beta": 115.89}, "sites": [["Cd", "4e", 0.0275, 0.263, 0.4162], ["C", "4e", 0.3228, 0.5926, 0.8556], ["C", "4e", 0.3673, 0.6466, 0.2019], ["C", "4e", 0.4513, 0.5409, 0.014], ["C", "4e", 0.4786, 0.5727, 0.1943], ["N", "4e", 0.22, 0.662, 0.8726], ["N", "4e", 0.237, 0.687, 0.0459], ["H", "4e", 0.2978, 0.5779, 0.7082], ["H", "4e", 0.3796, 0.6726, 0.3392], ["H", "4e", 0.4206, 0.0421, 0.1716], ["I", "4e", 0.0012, 0.0965, 0.1764], ["I", "4e", 0.2872, 0.158, 0.7736]], "relaxed_in": "r²SCAN+rVV10", "before_relaxation": {"source": "a measured one from the Crystallography Open Database", "space_group": "P2_1/c", "cell": {"a": 8.011, "b": 14.362, "c": 7.685, "beta": 115.85}, "sites": [["Cd", "4e", 0.0264, 0.2627, 0.4131], ["C", "4e", 0.3221, 0.5925, 0.8565], ["C", "4e", 0.3685, 0.6451, 0.2044], ["C", "4e", 0.451, 0.5408, 0.0152], ["C", "4e", 0.4787, 0.5716, 0.1957], ["N", "4e", 0.2208, 0.661, 0.8743], ["N", "4e", 0.2386, 0.686, 0.0499], ["H", "4e", 0.308, 0.5772, 0.7319], ["H", "4e", 0.3874, 0.6668, 0.327], ["H", "4e", 0.4314, 0.0442, 0.1912], ["I", "4e", 0.0006, 0.0993, 0.1723], ["I", "4e", 0.2787, 0.1578, 0.77]]}}, "notes_on_the_results": {"notes": ["Through its 2 N and 4 I, Cd shares edges with 2 Cd. That count leaves out C.", "The strongest bonds, judged by their lengths, form layers, and the shortest contact between those is H–I at 3.00 Å. Between atoms other than H it is C–I at 3.55 Å.", "No moments survive from a start with parallel spins.", "The band gap is indirect, from a point near k = (0.14, 0.16, −0.13) to a point near k = (0.11, 0, −0.33). At their nearest, the two edges' k-points lie 0.20 Å⁻¹ apart. The least direct gap lies at a point near k = (0.11, 0.12, −0.18). Here k is in the reciprocal axes of the conventional cell.", "Its band edges weren't searched for again with spin–orbit coupling, so its gap with that may be too wide."]}, "run_times": {"relaxation_and_ground_state": ["The learned potential PET-MAD, first guess at the structure, which DFT may not use (48 atoms): 22 s on 4 vCPUs (AMD EPYC).", "r²SCAN+rVV10 single point, 2 runs (48 atoms): 11 s (8 k-points) and 19 s (12 k-points, spin-polarised) on 16 vCPUs (AMD EPYC).", "r²SCAN+rVV10 relaxation, 2 runs (48 atoms): 30 s (60 k-points, 2 steps) and 40 s (12 k-points, 10 steps) on 16 vCPUs (AMD EPYC).", "r²SCAN+rVV10 single point with band energies, 3 runs (48 atoms, 18 k-points): from 27 s (bands at 42 k-points) to 52 s (bands at 82 k-points) on 16 vCPUs (AMD EPYC), summing to 1.8 min.", "r²SCAN+rVV10+SOC single point with band energies (48 atoms, 8 k-points, bands at 15 k-points): 43 s on 16 vCPUs (AMD EPYC).", "Together these used 69 vCPU-minutes."]}}